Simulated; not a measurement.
{"fragment": "CHNH2", "formula": "CH3N", "face": "C49-TiSi₂(021)", "about": "Part of a network of reactions for the thermal atomic layer deposition of TiSi2 on itself. The slab was cut from the crystal at rev-vdW-DF2's lattice (a = 3.537, b = 13.585, c = 3.572 Å), and is 8.6 Å thick, with its lowest 56% of atoms held and Si outermost. In rev-vdW-DF2 it had the lowest surface energy, by only 0.1%, of 34 endings of 9 low-index faces that aren't polar, each in its smallest cell, at chemical potentials midway between those of the film's equilibria with its two neighbouring solids. In rev-vdW-DF2's tests of this slab with Cl, CO and an adatom, a finer k-mesh than the energies' moved an energy of adsorption by up to 0.010 eV (0.7%), a wider cell (where the site was the same) by 0.01 eV (0.8%), and more held layers by 0.04 eV (3.3%), where the percentages are of those energies' mean size. By rev-vdW-DF2's static energies this ending would take up more Si even at the film's Si-poor limit, so a lone fragment here binds to a face that would probably be partly covered. The solid TiSi2 of a cycle's reactions is the usual form, against which this one's static energy is -0.015 eV an atom in rev-vdW-DF2. The film is taken to be this form of the crystal, though it may grow in another, or be amorphous.", "method": "Plane-wave PAW DFT. rev-vdW-DF2 made the structures and vibrations, from starts that learned potentials proposed, and r²SCAN+rVV10, optB88-vdW and RPBE are single points on those structures. optB88-vdW is close kin to rev-vdW-DF2, so their agreement shows little, and RPBE has no dispersion, so it binds large fragments too weakly. A star marks what is adsorbed. Each fragment is alone in its cell on a clean face, where a film that grows is crowded and rough. Energies are electronic, with no zero-point energy unless they say so. The slab is Ti30Si60, with its lowest 50 atoms held, in a cell of 1.36 nm² by 25 Å, with a dipole correction. Its k-mesh is 2×2 shifted for structures and 3×3 for energies, which are extrapolated from a Gaussian smearing of 0.2 eV. Each energy had a search for lower electronic states. rev-vdW-DF2's also tested for a magnet, and the other methods have spin only where it found one. Free molecules and solids were relaxed in rev-vdW-DF2 too, in cells and meshes of their own, and each method has one cutoff for them and the slab. Atoms count as bonded within 1.22 times the sum of their covalent radii plus 0.1 Å, and hollows of different stacking aren't told apart. Wavenumbers are with the slab held still, so by the reduced mass the stretch of a bond to one of its atoms is too low, by up to about half where that atom is much the lighter.", "search": "The learned potential PET-MAD relaxed 40 starts, which were made by docking it at random sites. It then tried 16 changes to the lowest. Another learned potential relaxed 96 more starts. DFT relaxed 5 of the proposed structures.", "known_errors": ["Against 9 binding energies of H, O and small molecules on Ru, Rh and Ir, derived from measurements, the mean absolute error was 0.33 eV (29% of the mean size) in rev-vdW-DF2, 0.49 (43%) in r²SCAN+rVV10, 0.33 (29%) in optB88-vdW and 0.29 (25%) in RPBE. In rev-vdW-DF2, all of them were too strong. RPBE's error is mostly that of NH₃ and two alkanes, which it binds too weakly or not at all. In rev-vdW-DF2, 7 differences between them of over 0.2 eV (0.61 on average) were 25% off, and 100% had the right sign. So rev-vdW-DF2 missed our pass mark (0.2 eV and 25%, with differences under 50% off and 85% right in sign). Trends between faces are barely tested. No measured case had a halogen, a precursor or a large ligand, or was on Mo or a compound.", "A random 75 early fragments were searched again, about three times as hard and from another seed. In rev-vdW-DF2 that found a state over 0.1 eV lower (3% of a mean formation energy) in 6 of them, by at most 0.8 eV. The larger ones among them had had about 50 to 65 starts on PET-MAD, where later ones have 112."], "formation_energy_eV": {"reaction": "CH4(g) + NH3(g) → CHNH2* + 2 H2(g)", "rev-vdW-DF2": 0.87, "r²SCAN+rVV10": 1.0, "optB88-vdW": 0.9, "RPBE": 1.74, "range": "0.87 eV, 77% of their mean size (0.13 eV without RPBE)", "signs": "agree"}, "in_rev-vdW-DF2": {"bonded": "C to 1 Si and 1 Ti; N to 1 Ti", "bonds_to_the_slab_Å": {"C1–Si(s)": [1.82], "C1–Ti(s)": [2.3], "N3–Ti(s)": [2.28]}, "own_bonds_Å": {"C1–H2": 1.09, "C1–N3": 1.39, "N3–H4": 1.03, "N3–H5": 1.02}, "bader_charge_e": -0.82, "bader_charges_e": {"C1": -0.55, "H2": 0.07, "N3": -1.13, "H4": 0.4, "H5": 0.4}, "work_function_eV": {"clean": 4.95, "with_it": 4.43}, "d_band_centre_of_the_bonded_atoms_when_clean_eV": 1.01, "largest_move_of_a_slab_atom_Å": 0.37, "wavenumbers_cm-1": "127 249 292 364 564 599 673 763 1045 1188 1308 1561 3055 3290 3442", "poses_and_their_eV_above_it_on_the_structures_mesh": [["C to 1 Si and 1 Ti; N to 1 Ti", 0.0], ["C to 1 Si and 1 Ti; N to 1 Ti", 0.16], ["C to 1 Si and 2 Ti; N to 1 Ti", 0.17], ["C to 1 Si and 1 Ti; N to 1 Si", 0.64]], "structure_Å": "C1 0.00 0.00 0.81; H2 0.82 -0.58 1.24; N3 -0.09 1.31 1.27; H4 -1.02 1.75 1.30; H5 0.51 1.60 2.05; Ti(s) 0.72 1.40 -0.87; Si(s) -1.15 -0.77 -0.37"}, "run_times": ["a search for a fragment's poses with the learned potential PET-MAD (95 atoms): 235 s on 16 vCPUs (Intel Xeon).", "relaxations with a learned potential, and not DFT (95 atoms): 9 s on one shared H100.", "rev-vdW-DF2 relaxation of a slab, 6 runs (90 to 95 atoms): 52 to 120 s each on 16 vCPUs (AMD EPYC, Intel Xeon).", "rev-vdW-DF2 single point on a slab, with a search for lower electronic states, 3 runs (90 to 95 atoms): 31 to 360 s each on 16 vCPUs (AMD EPYC, Intel Xeon).", "r²SCAN+rVV10 single point on a slab, with a search for lower electronic states, 2 runs (90 to 95 atoms): 119 to 397 s each on 16 vCPUs (AMD EPYC, Intel Xeon).", "optB88-vdW single point on a slab, with a search for lower electronic states, 2 runs (90 to 95 atoms): 33 to 49 s each on 16 vCPUs (AMD EPYC).", "RPBE single point on a slab, with a search for lower electronic states, 2 runs (90 to 95 atoms): 44 to 51 s each on 16 vCPUs (AMD EPYC, Intel Xeon).", "rev-vdW-DF2 force constants of an adsorbate by finite differences in the DFT code (95 atoms): 471 s on 16 vCPUs (AMD EPYC)."]}